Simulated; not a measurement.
{"material": "amorphous Al₇₄Si₁₉B₇ oxynitride with 44% N", "family": "silicate glasses and oxynitrides", "design": {"base": "Al", "second": "Si", "second_percent": 19, "third": "B", "third_percent": 7, "fourth": null, "fourth_percent": 0, "nitrogen": 44}, "nominal_atomic_percent": {"Al": 32.07, "B": 3.03, "N": 24.93, "O": 31.73, "Si": 8.23}, "method": "One cell of this glass, which learned potentials quenched from the melt and DFT then relaxed. One cell's values scatter about the glass's. Springs kept the hot anions from pairing. So fast a quench leaves more disorder than a real glass has, and the composition may really crystallise or unmix. VASP then calculated the cells in r²SCAN+rVV10 at one k-point, without spin. A cell counts as relaxed if no force is over 0.15 eV/Å. A learned potential proposes how the ions follow a strain or a field, and directions in which it slides are pinned. That can leave one cell's modulus a fifth too high. The moduli are Voigt's averages, an upper bound. Neighbours are counted within 1.32 times the cation's usual distance to its three nearest anions, and their means are over the cations. The mean bond length averages each kind of bond's median. The formation energy is from the elements' crystals and molecules, whose runs had their own cutoff and k-meshes, with no correction. The electrons' responses are plain r²SCAN's. The spectrum is of independent electrons on a finer mesh, with the empty bands raised by HSE06's shift. Tauc's line is fitted where α is 30,000 to 200,000 per cm, and no gap is given where it ends well below the cells' lowest transitions. The index is at 633 nm, from ε∞ in a finite field, with that spectrum's dispersion.", "check_against_measurements": {"summary": "Against measurements on dense films and bulk glasses of oxides and oxynitrides, this method's mean error, and its root-mean-square error in a change, were: density 1% low and 5% (45 cases); Young's modulus 18% low and 21% (29 cases); index 1% high and 3% (34 cases); dielectric constant κ 3% low and 37% (76 cases); Tauc gap 13% low and 23% (31 cases, and 1 with no value). Over amorphous materials of all sorts, they were 1% high and 2% for 50 bond lengths, and 1% high and 13% for 53 coordination numbers. No formation energy or thermal conductivity was compared.", "properties": {"density": {"bar": "met", "least_change_taken_as_resolved": "12%"}, "Young's modulus": {"bar": "missed, with an error in a change of 21% (23% among films), against a bar of 11% and 64% for predicting no change", "least_change_taken_as_resolved": "26%"}, "refractive index": {"bar": "missed, with an error in a change of 4.1% among films, against a bar of 3.5% and 19% for predicting no change", "least_change_taken_as_resolved": "7%"}, "dielectric constant κ": {"bar": "missed, with an error in a change of 37% (45% among films), against a bar of 15% and 90% for predicting no change", "least_change_taken_as_resolved": "45%"}, "Tauc gap": {"bar": "missed, with an error in a change of 23%, against a bar of 9% and 39% for predicting no change", "least_change_taken_as_resolved": "26%"}, "mean bond length": {"bar": "missed, with an error in a change of 2.7% among films, against a bar of 2% and 22% for predicting no change", "least_change_taken_as_resolved": "4%"}, "mean coordination number": {"bar": "missed, with an error in a change of 13% (15% among films), against a bar of 10% and 69% for predicting no change", "least_change_taken_as_resolved": "17%"}}}, "atoms_in_the_cell": {"Al": 31, "B": 3, "N": 24, "O": 31, "Si": 8}, "density_g_per_cm3": 3.014, "youngs_modulus_gpa": 177.196, "mean_coordination": 4.048, "mean_bond_length_angstrom": 1.793, "formation_energy_ev_per_atom": -2.237, "bulk_modulus_gpa": 122.694, "shear_modulus_gpa": 70.355, "failures": [], "structure_from_the_learned_potential": {"cubic_cell_side_angstrom": 10.229, "positions_angstrom": {"Al": [[3.385, 1.039, 8.709], [8.48, 1.46, 9.648], [2.935, 0.066, 3.783], [7.217, 8.469, 0.927], [7.52, 7.862, 4.32], [4.629, 6.421, 4.724], [5.397, 3.249, 2.608], [3.087, 3.675, 0.61], [7.292, 2.294, 7.058], [10.086, 7.616, 6.608], [6.462, 0.688, 1.33], [3.046, 6.956, 9.477], [2.548, 6.421, 6.816], [9.709, 0.429, 1.548], [0.309, 0.396, 7.659], [2.974, 4.733, 3.619], [6.727, 5.991, 2.551], [5.045, 6.117, 7.447], [6.088, 10.035, 8.85], [9.146, 7.611, 9.053], [0.263, 4.95, 5.288], [0.612, 5.099, 0.267], [4.696, 9.069, 6.269], [6.122, 3.082, 9.867], [1.735, 7.333, 4.041], [8.282, 1.364, 3.794], [0.104, 9.725, 4.629], [0.823, 2.88, 2.842], [3.792, 6.303, 1.721], [4.367, 2.995, 5.588], [5.798, 0.64, 4.538]], "B": [[3.704, 3.9, 8.314], [0.583, 2.758, 0.044], [1.738, 1.658, 5.317]], "N": [[3.907, 4.233, 2.143], [6.34, 9.075, 5.244], [0.08, 7.137, 0.223], [2.962, 7.975, 0.8], [7.576, 1.138, 5.532], [5.632, 9.494, 0.431], [1.416, 3.205, 1.139], [8.109, 0.024, 0.664], [0.338, 3.735, 9.244], [9.248, 2.501, 2.723], [6.957, 4.197, 2.587], [4.144, 7.294, 6.267], [8.989, 8.683, 5.468], [7.491, 7.321, 9.755], [8.153, 3.899, 7.472], [0.664, 7.258, 2.615], [8.017, 7.471, 2.462], [1.131, 6.587, 5.642], [3.887, 2.921, 9.24], [3.283, 6.578, 3.477], [3.568, 4.961, 7.543], [9.403, 5.05, 1.528], [9.188, 1.619, 7.925], [5.546, 6.628, 1.32]], "O": [[4.82, 6.958, 9.012], [7.338, 9.52, 7.721], [6.66, 1.591, 8.893], [1.799, 1.545, 3.838], [9.421, 0.063, 3.307], [2.725, 2.323, 5.892], [5.586, 2.699, 6.737], [9.142, 6.487, 7.619], [6.624, 6.056, 6.811], [0.407, 3.732, 6.506], [7.899, 2.969, 0.347], [2.588, 5.482, 0.233], [4.105, 0.059, 5.102], [8.795, 5.532, 5.3], [3.951, 9.892, 2.484], [5.568, 2.205, 1.135], [10.049, 8.872, 7.942], [0.88, 9.655, 1.311], [6.787, 0.684, 3.044], [5.021, 2.255, 4.07], [1.85, 0.853, 8.097], [1.733, 9.097, 4.323], [1.958, 7.215, 8.212], [4.613, 10.063, 7.839], [0.7, 0.801, 5.781], [3.319, 0.424, 0.072], [6.049, 4.801, 9.505], [1.275, 4.251, 3.924], [4.156, 4.649, 4.952], [10.157, 1.55, 0.177], [6.257, 6.583, 4.15]], "Si": [[9.477, 6.71, 1.844], [6.116, 6.364, 9.984], [8.09, 5.416, 6.796], [9.735, 3.283, 7.793], [3.938, 9.47, 0.919], [8.371, 3.715, 1.813], [1.219, 8.104, 1.199], [7.657, 9.709, 6.14]]}}, "structure_relaxed_by_dft": {"cubic_cell_side_angstrom": 10.2, "positions_angstrom": {"Al": [[3.379, 1.034, 8.692], [8.449, 1.458, 9.623], [2.928, 0.078, 3.792], [7.199, 8.439, 0.933], [7.506, 7.831, 4.307], [4.624, 6.405, 4.713], [5.379, 3.234, 2.605], [3.085, 3.663, 0.607], [7.272, 2.281, 7.042], [10.059, 7.591, 6.588], [6.444, 0.689, 1.324], [3.029, 6.951, 9.448], [2.531, 6.399, 6.798], [9.69, 0.418, 1.543], [0.299, 0.394, 7.641], [2.976, 4.721, 3.615], [6.716, 5.97, 2.537], [5.028, 6.097, 7.431], [6.073, 9.995, 8.833], [9.121, 7.59, 9.026], [0.256, 4.93, 5.25], [0.625, 5.068, 0.259], [4.68, 9.036, 6.261], [6.095, 3.075, 9.828], [1.74, 7.316, 4.033], [8.261, 1.367, 3.786], [0.102, 9.695, 4.618], [0.829, 2.861, 2.832], [3.785, 6.271, 1.711], [4.356, 2.979, 5.579], [5.78, 0.628, 4.525]], "B": [[3.683, 3.883, 8.285], [0.593, 2.741, 0.027], [1.72, 1.669, 5.322]], "N": [[3.903, 4.234, 2.132], [6.317, 9.041, 5.221], [0.084, 7.127, 0.223], [2.962, 7.953, 0.807], [7.552, 1.137, 5.514], [5.615, 9.461, 0.438], [1.411, 3.204, 1.128], [8.09, 0.011, 0.654], [0.348, 3.723, 9.192], [9.229, 2.495, 2.711], [6.938, 4.179, 2.593], [4.12, 7.271, 6.25], [8.96, 8.648, 5.446], [7.471, 7.304, 9.723], [8.122, 3.89, 7.45], [0.67, 7.232, 2.612], [8.002, 7.447, 2.451], [1.121, 6.56, 5.621], [3.879, 2.908, 9.213], [3.281, 6.561, 3.464], [3.54, 4.951, 7.527], [9.372, 5.037, 1.5], [9.144, 1.61, 7.898], [5.534, 6.61, 1.312]], "O": [[4.796, 6.955, 8.984], [7.307, 9.482, 7.695], [6.635, 1.575, 8.879], [1.796, 1.551, 3.831], [9.396, 0.063, 3.296], [2.712, 2.334, 5.889], [5.564, 2.678, 6.738], [9.117, 6.462, 7.596], [6.601, 6.055, 6.789], [0.389, 3.688, 6.446], [7.873, 2.967, 0.339], [2.577, 5.469, 0.225], [4.09, 0.069, 5.112], [8.764, 5.518, 5.267], [3.947, 9.86, 2.5], [5.547, 2.203, 1.13], [10.005, 8.852, 7.921], [0.908, 9.638, 1.336], [6.771, 0.692, 3.032], [4.996, 2.241, 4.059], [1.843, 0.839, 8.079], [1.731, 9.074, 4.324], [1.938, 7.212, 8.183], [4.591, 10.024, 7.836], [0.682, 0.802, 5.773], [3.307, 0.439, 0.095], [6.013, 4.792, 9.453], [1.272, 4.25, 3.892], [4.158, 4.631, 4.943], [10.122, 1.54, 0.173], [6.243, 6.561, 4.13]], "Si": [[9.46, 6.69, 1.83], [6.096, 6.354, 9.948], [8.061, 5.402, 6.768], [9.7, 3.265, 7.756], [3.929, 9.447, 0.93], [8.347, 3.705, 1.808], [1.225, 8.083, 1.203], [7.633, 9.679, 6.116]]}}, "run_times": ["melt and quench on the learned potential PET-MAD-S 1.6 (with VASP's single points, to correct its pressure), 6 runs (97 to 99 atoms): 5,435 to 9,953 s each on 4 vCPUs (AMD EPYC).", "r²SCAN+rVV10 relaxation in VASP, 6 runs (97 to 99 atoms): 179 to 467 s each on 16 vCPUs (AMD EPYC, Intel Xeon).", "r²SCAN response to a field in VASP, 4 runs (97 to 99 atoms): 398 to 755 s each on 16 vCPUs (AMD EPYC, Intel Xeon).", "r²SCAN+rVV10 force constants in VASP, 4 runs (97 to 99 atoms): 322 to 614 s each on 16 vCPUs (AMD EPYC, Intel Xeon).", "r²SCAN+rVV10 elastic constants in VASP, 5 runs (97 to 99 atoms): 405 to 591 s each on 16 vCPUs (AMD EPYC, Intel Xeon).", "HSE06 levels in VASP, 4 runs (97 to 99 atoms): 66 to 97 s each on 16 vCPUs (AMD EPYC, Intel Xeon).", "r²SCAN optical spectrum in VASP, 4 runs (97 to 99 atoms): 244 to 418 s each on 16 vCPUs (AMD EPYC, Intel Xeon).", "r²SCAN+rVV10 elastic constants in VASP, with no result: 566 s on 16 vCPUs (AMD EPYC)."]}